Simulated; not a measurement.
{"formula": "Tl3PaV2Te6", "space_group": "C2/m", "property": "magnetic ground state among collinear orders", "method": {"name": "r²SCAN+rVV10", "program": "dft", "known_error": "On compounds of Ce, Yb and the actinides in our tests, it told rightly whether a magnet has a net moment or is an antiferromagnet in 29 of 41, and gave moments to 30 of 43 that have no magnetic order. Its competing phases and elements may have used any of our builds. Put on one zero, their energies agreed within 0.13 meV per atom in nine of ten, but about one magnetic run in fifty ended in another state."}, "notes": ["The moments are spins alone, and a site's is that within a sphere whose radius is about 0.4 of its atom's shortest bond.", "A label such as Te1 counts that element's sites, in the structure's order.", "The values with spin–orbit coupling rest on a further run, with no atom moved and the spins started along c. All the others leave it out.", "Few compounds of Pa have been made, so a missing competing phase is likelier than usual.", "A partly filled 5f shell has several states in r²SCAN, and a calculation can end in one that is up to 0.1 eV per atom above the lowest, with another gap and another ranking of the magnetic orders.", "The moments on protactinium are the spins alone, without the orbital moment, which opposes the spin and is usually as large or larger. The real moments on protactinium, and their order, may be quite different, or they may vanish.", "With moments on an open 5f shell, the gap in r²SCAN+rVV10 was typically one to two thirds of HSE06's in our tests, both without spin–orbit coupling, which may narrow them."], "caution": "Some of these results are doubtful; see the notes after them.", "values": {"magnetic_order": "ferromagnetic", "kind_of_order_is_decided_in_this_method": true, "net_moment_μB_per_formula_unit": 6.0, "magnetisation_T": 0.19, "site_moments_μB": {"Pa": 0.49, "V": 2.55, "Te1": -0.05, "Te2": -0.05}, "with_spin_orbit": {"sizes_of_spin_moments_μB": {"Pa": 0.38, "V": 2.56}, "net_spin_moment_μB_per_formula_unit": 5.97}, "without_it_on_the_same_k_points": {"sizes_of_spin_moments_μB": {"Pa": 0.49, "V": 2.55}, "net_spin_moment_μB_per_formula_unit": 6.0}, "list_of_orders": [{"order": "parallel spins", "energy_meV_per_magnetic_atom": 0}, {"order": "spins opposed in none of the V–V pairs at 4.15 Å and half at 8.50 Å", "energy_meV_per_magnetic_atom": 1.4}, {"order": "spins opposed in none of the V–V pairs at 4.15 Å and all at 8.50 Å", "energy_meV_per_magnetic_atom": 2.9}, {"order": "spins opposed in all of the V–V pairs at 4.15 Å and none at 8.50 Å (0.1 μB on Pa)", "energy_meV_per_magnetic_atom": 13.2}]}, "structure": {"cell": {"a": 7.219, "b": 12.467, "c": 8.512, "beta": 106.44}, "sites": [["Tl", "2a", 0, 0, 0], ["Tl", "4g", 0, 0.3407, 0], ["Pa", "2d", 0, 0.5, 0.5], ["V", "4h", 0, 0.1679, 0.5], ["Te", "4i", 0.2155, 0, 0.6983], ["Te", "8j", 0.2427, 0.3254, 0.704]], "relaxed_in": "r²SCAN+rVV10", "starting_structure": "a calculated one from the Alexandria database"}, "ground_state": {"method": "r²SCAN+rVV10", "program": "dft", "energy_above_hull_meV_per_atom": 0}, "notes_on_the_results": {"notes": ["By their coarse meshes of k-points, the list's energies can be several meV off.", "This is the lowest state found from 18 collinear starts. The list's distances and energies, per Pa or V atom, are from rougher runs with fewer k-points, on the structure relaxed from parallel spins. With the full k-points, and relaxed only where that promised a gain, the best other state of short period (spins opposed in none of the pairs at 4.15 Å and all at 8.50 Å) lies 2.7 meV per Pa or V atom higher. An order that turns over less often, as with two layers up and two down, or unevenly, as with one spin in four, lies closer to parallel spins, at +1.4 meV per Pa or V atom with the full k-points, but isn't counted as the best other state. The list leaves out further states, from +13.6 up."]}}